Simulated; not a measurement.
{"formula": "RuIrPd2", "space_group": "R3m", "property": "electric field gradients and quadrupole couplings", "method": {"name": "r²SCAN", "program": "our DFT code", "known_error": "These runs use's own PAW data, which differ from the ground state's."}, "notes": ["The gradients are for atoms at rest. Vzz is the tensor's principal value of largest size. A coupling is the size of eQVzz/h, for the isotope's tabulated quadrupole moment Q (Stone, IAEA, INDC(NDS)-0833, 2021). A site's number counts its element's sites in the structure's order.", "Spin–orbit coupling is left out, which can move the gradients at and beside Ir. In our tests it moved some heavy elements' by next to nothing, and Bi's in Bi₂Se₃ by over half."], "caution": "Some of these results are doubtful; see the notes after them.", "structure": {"cell": {"a": 2.742, "c": 26.502}, "sites": [["Ru", "3a", 0, 0, 0], ["Ir", "3a", 0, 0, 0.2556], ["Pd", "3a", 0, 0, 0.4165], ["Pd", "3a", 0, 0, 0.8368]], "relaxed_in": "r²SCAN", "starting_structure": "a calculated one from the Alexandria database"}, "values": {"sites": {"Ru": {"Vzz_1e21_V_per_m2": 2.18, "asymmetry": 0.0, "isotope": "101Ru", "quadrupole_coupling_size_MHz": 24.2, "highest_NQR_line_MHz": 7.27}, "Ir": {"Vzz_1e21_V_per_m2": 6.65, "asymmetry": 0.0, "Vzz_axis": "along c", "isotope": "191Ir", "quadrupole_coupling_size_MHz": 131, "highest_NQR_line_MHz": 65.6}, "Pd1": {"Vzz_1e21_V_per_m2": 4.28, "asymmetry": 0.0, "isotope": "105Pd", "quadrupole_coupling_size_MHz": 68.3, "highest_NQR_line_MHz": 20.5}, "Pd2": {"Vzz_1e21_V_per_m2": 3.02, "asymmetry": 0.0, "isotope": "105Pd", "quadrupole_coupling_size_MHz": 48.2, "highest_NQR_line_MHz": 14.4}}}, "ground_state": {"method": "r²SCAN", "program": "our DFT code", "energy_above_hull_meV_per_atom": 80, "magnetic_order": "none"}, "notes_on_the_results": {"notes": ["By Löwdin's projections in our DFT code, Ir's d orbitals hold 7.81 electrons, and dxy + dx²−y² − (dxz + dyz)/2 − dz² is +0.05, with z along the axis of Vzz. These counts move charge from anions to cations, so they compare only between sites with like neighbours, and to about 0.03 electron. A positive imbalance makes Vzz more positive, but uneven p orbitals, which aren't counted, often outweigh it.", "The gradient at Pd1 and Pd2 is what is left of large parts that cancel. In our repeats of gradients over 0.3 × 10²¹ V/m² that passed our other checks, our DFT code's and VASP's sizes differed by over a quarter at 3 of 36 sites of Pd.", "The gradient at Ir is less sure than the known error says.", "At Ru, Pd1 and Pd2, a coarser mesh of k-points may change the gradient by up to a quarter, or by 0.04 × 10²¹ V/m² where it is small."]}, "run_times": {"this_property": ["Our DFT code, r²SCAN single point with electric field gradients (4 atoms, 21,296 k-points): 2.9 min on 4 vCPUs (Intel Xeon).", "Our DFT code, r²SCAN single point with electric field gradients on a coarser k-mesh as a check (4 atoms, 8,192 k-points): 85 s on 4 vCPUs (Intel Xeon).", "Our DFT code, r²SCAN single point (4 atoms, 3,456 k-points): 35 s on 4 vCPUs (AMD EPYC).", "Together these used 20 vCPU-minutes."]}}